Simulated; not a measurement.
{"formula": "CaTiSiO5", "space_group": "C2/c", "property": "refractive index and optical absorption", "method": {"name": "r²SCAN by independent particles, moved to HSE06's gap, without excitons, local fields, phonons or spin–orbit coupling", "program": "dft", "known_error": "In our tests on 54 crystals with direct gaps over 1.2 eV, it missed the refractive index measured below the gap by 3% on average, while Abbe numbers were about a quarter too high, and absorption near the edge was often only half the measured."}, "notes": ["The onsets share the error of HSE06's gap. In our tests on 35 oxides of early transition metals to which it gave over 4 eV, HSE06's gap was always wider than the measured one, mostly an edge of absorption, by 1.0 eV on average.", "Coordinates of k are in the reciprocal axes of the conventional cell.", "The remaining notes are on the crystal's structure and ground state.", "A measured crystal that otherwise matches it is reported with a distortion to a lower symmetry, which the calculated one lacks.", "In a wide-gap oxide of Ti, V, Nb, Ta, Mo or W, the gap in r²SCAN is typically 0 to 15% below the measured edge of absorption, by our tests."], "structure": {"cell": {"a": 6.574, "b": 8.697, "c": 7.038, "beta": 113.81}, "sites": [["Ca", "4e", 0, 0.3296, 0.25], ["Ti", "4a", 0, 0, 0], ["Si", "4e", 0, 0.681, 0.25], ["O", "4e", 0, 0.0702, 0.25], ["O", "8f", 0.1012, 0.2125, 0.6169], ["O", "8f", 0.1853, 0.4352, 0.9101]], "relaxed_in": "r²SCAN", "starting_structure": "a calculated one from the Materials Project"}, "values": {"refractive_index_at_long_wavelengths": 1.94, "electronic_permittivity": 3.77, "refractive_index_at_589_nm": 1.99, "refractive_index_at_589_nm_by_polarisation": {"perpendicular to the bc plane": 1.93, "along b": 1.94, "along c": 2.11}, "birefringence_at_long_wavelengths": 0.157, "birefringence_at_589_nm": 0.181, "abbe_number": 27, "onset_of_direct_absorption_at_1_per_μm_eV": 4.79, "onset_above_band_gap_eV": 0.1, "onset_of_direct_absorption_at_10_per_μm_eV": 4.96, "direct_absorption_at_589_nm_per_μm": 0, "efficiency_of_an_ideal_solar_cell_0.5_μm_thick_by_direct_absorption_percent": 0.0}, "measured": ["Measured: refractive index 2.034 (sphene (titanite), at 589 nm, greatest principal value).", "Measured: refractive index 1.9 (sphene (titanite), at 589 nm, least principal value).", "Measured: refractive index 2.0069 (titanite, single crystal, at 589 nm, greatest principal value).", "Measured: refractive index 1.907 (sphene (titanite), at 589 nm, middle principal value).", "Measured: refractive index 1.93 (titanite, at 589 nm, middle principal value).", "Measured on CaTiSiO5 (sphene): size of the birefringence 0.12 (at 589 nm).", "Measured on CaTiSiO5 (sphene): size of the birefringence 0.134 (at 589 nm).", "Measured on CaTiSiO5 (titanite, P21/c): size of the birefringence 0.12 (single crystal, natural gem)."], "ground_state": {"method": "r²SCAN", "program": "dft", "energy_above_hull_meV_per_atom": 0, "magnetic_order": "none"}, "notes_on_the_results": {"notes": ["Every transition is moved up by 1.20 eV, which makes the least direct gap 4.78 eV, as in HSE06. The band gap in HSE06 is 4.69 eV, and without phonons nothing is absorbed between the two.", "The transition across r²SCAN's least direct gap, at a point near k = (0, 0.23, 0), is weak: its Kane energy 2|p|²/m is 0.42 eV, as a mean over polarisations. The first transition at that point whose mean Kane energy is 1 eV or more lies 0.45 eV higher.", "Some polarisation reaches 1 per μm at 4.78 eV, and at 4.92 eV all of them do, a spread of 0.14 eV.", "Up to 12 eV, the mean ε₂, smoothed, has peaks of 5.9 at 5.7 eV and 3.5 at 10.8 eV."]}, "run_times": {"this_property": ["HSE06 single point with band energies (16 atoms, 30 k-points, bands at 5 k-points): 64 s on 16 vCPUs (AMD EPYC).", "r²SCAN single point with independent-particle optics, 2 runs (16 atoms, 100 k-points): 20 s (1 k-point for the optics, 47 empty bands) and 5.8 min (63 empty bands) on 4 vCPUs (Intel Xeon).", "Together these used 41 vCPU-minutes."]}}